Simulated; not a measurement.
{"formula": "Sr2Zn2As3", "space_group": "C2/m", "property": "vacancy", "of": {"defect": "Zn vacancy", "site": ["Zn", "4i", 0.4618, 0, 0.187], "charge": 0}, "method": {"name": "r²SCAN supercell, relaxed in a fixed cell", "program": "dft", "known_error": "In 25 pure metals the vacancy's energy was 0.3 eV from the measured one on average and up to 1.1 eV off, and five vacancies other than O's in compounds with a gap were 0.2 to 1.1 eV too low; no alloy or metallic compound was checked, and of magnetic compounds only two oxides, whose O vacancies were 0.3 and 0.9 eV too high."}, "notes": ["It is in a supercell of 70 atoms that repeats every 12.0 Å.", "In the compound the chemical potential of Zn is at most its element's, and wherever it is lower, the vacancy costs less by as much.", "This functional tends to spread holes that may really be localised, with a distortion and a deep level, and no starting structure was made to localise a single one.", "Only the neutral defect was calculated, though in a crystal with a gap a charged one may cost less.", "An element's sites are numbered in the order in which the structure lists them."], "caution": "Some of these results are doubtful; see the notes after them.", "values": {"formation_energy_with_its_atom_put_in_its_element_eV": 1.0, "the_same_with_no_atom_moved_eV": 1.43, "element_as": "hcp Zn (space group P6_3/mmc)", "change_of_net_moment_muB": 0.0}, "structure": {"cell": {"a": 16.28, "b": 4.28, "c": 11.967, "beta": 126.31}, "sites": [["Sr", "4i", 0.1069, 0, 0.4505], ["Sr", "4i", 0.2337, 0, 0.8369], ["Zn", "4i", 0.0879, 0, 0.1493], ["Zn", "4i", 0.4618, 0, 0.187], ["As", "4i", 0.109, 0, 0.9563], ["As", "4i", 0.3498, 0, 0.7059], ["As", "4i", 0.4252, 0, 0.3751]], "relaxed_in": "r²SCAN", "starting_structure": "a measured one from the Crystallography Open Database"}, "ground_state": {"method": "r²SCAN", "program": "dft", "energy_above_hull_meV_per_atom": 0, "magnetic_order": "none"}, "notes_on_the_results": {"notes": ["Of the sites that DFT relaxed, the cheapest is Zn2.", "Relaxing moves the nearest atoms: 4 As by 0.02 to 0.15 Å outwards.", "The crystal's gap in r²SCAN is 0.34 eV, and the vacancy leaves 2.0 holes in the valence band or near it. Electrons or holes crowd the band of so small a cell, and an estimate of that, 0.44 eV, has been taken off the energy. Even so, the vacancy's energy can lie 0.5 eV from a lone one's.", "A learned potential (PET-OMat) gave DFT its first guesses, and found no other low minimum by pushing the atoms around this vacancy. Eight further starting structures for DFT had a new bond between two of the vacancy's anions. Those gave no clearly lower form. Also relaxed: Zn1, 0.21 eV higher (its largest move is Zn's 0.21 Å).", "The remaining notes are on the crystal's structure and ground state.", "In r²SCAN, a gap as narrow as this crystal's is often half the real one, or less."]}, "run_times": {"this_property": ["The learned potential PET-OMat, relaxations of a supercell with a vacancy (69 atoms, 2 defect positions): 37 s on 16 vCPUs (Intel Xeon).", "r²SCAN relaxation in a fixed cell, 8 runs (8 k-points): from 37 s (69 atoms, 5 steps) to 1.9 min (69 atoms, 9 steps) on 16 vCPUs, summing to 12 min.", "r²SCAN relaxation in a fixed cell, 2 runs (69 atoms, 8 k-points, 9 steps): 6 to 8 s each on one H100 GPU.", "r²SCAN relaxation in a fixed cell (69 atoms, 8 k-points, 10 steps): 3.8 min on 4 vCPUs (Intel Xeon 6975P-C).", "r²SCAN single point, 12 runs (69 atoms): from 52 s (8 k-points, spin-polarised) to 2.1 min (32 k-points) on 16 vCPUs, summing to 15 min.", "r²SCAN single point, 9 runs (69 atoms, 8 k-points): from 1.9 min to 9.4 min (spin-polarised) on 4 vCPUs (Intel Xeon), summing to 37 min.", "r²SCAN single point, 2 runs (69 atoms, 8 k-points, spin-polarised): 5 to 6 s each on one H100 GPU.", "r²SCAN single point, 2 runs (14 atoms): 8 s (40 k-points) and 89 s (160 k-points) on 4 vCPUs (Intel Xeon).", "Together these used 10 vCPU-hours and 25 s of an H100.", "Its runs, timed or not, include those on the perfect crystal, but not any shared ones behind its element's energy."]}}